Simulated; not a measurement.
{"fragment": "AlCl", "formula": "AlCl", "face": "RhAl(110)", "about": "Part of a network of reactions for the thermal atomic layer deposition of RhAl on itself. The slab was cut from the crystal at rev-vdW-DF2's lattice (a = 2.990 Å), and is 6.4 Å thick, with its lowest 50% of atoms held and Al and Rh outermost. In rev-vdW-DF2 it had the lowest surface energy of 8 endings of 5 low-index faces that aren't polar, each in its smallest cell, at chemical potentials midway between those of the film's equilibria with its two neighbouring solids. In rev-vdW-DF2's tests of this slab with Cl, CO and an adatom, a finer k-mesh than the energies' moved an energy of adsorption by up to 0.04 eV (2.3%), a wider cell (where the site was the same) by 0.009 eV (0.5%), and more held layers by 0.06 eV (3.7%), where the percentages are of those energies' mean size.", "method": "Plane-wave PAW DFT. rev-vdW-DF2 made the structures and vibrations, from starts that learned potentials proposed, and r²SCAN+rVV10, optB88-vdW and RPBE are single points on those structures. optB88-vdW is close kin to rev-vdW-DF2, so their agreement shows little, and RPBE has no dispersion, so it binds large fragments too weakly. A star marks what is adsorbed. Each fragment is alone in its cell on a clean face, where a film that grows is crowded and rough. Energies are electronic, with no zero-point energy unless they say so. The slab is Al32Rh32, with its lowest 32 atoms held, in a cell of 1.01 nm² by 25 Å, with a dipole correction. Its k-mesh is 2×2 shifted for structures and 3×3 for energies, which are extrapolated from a Gaussian smearing of 0.2 eV. Each energy had a search for lower electronic states. rev-vdW-DF2's also tested for a magnet, and the other methods have spin only where it found one. Free molecules and solids were relaxed in rev-vdW-DF2 too, in cells and meshes of their own, and each method has one cutoff for them and the slab. Atoms count as bonded within 1.22 times the sum of their covalent radii plus 0.1 Å, and hollows of different stacking aren't told apart. Wavenumbers are with the slab held still, so by the reduced mass the stretch of a bond to one of its atoms is too low, by up to about half where that atom is much the lighter.", "search": "The learned potential PET-MAD relaxed 40 starts, which were made by docking it at random sites. It then tried 16 changes to the lowest. Another learned potential relaxed 48 more starts. DFT relaxed 2 of the proposed structures.", "known_errors": ["Against 9 binding energies of H, O and small molecules on Ru, Rh and Ir, derived from measurements, the mean absolute error was 0.33 eV (29% of the mean size) in rev-vdW-DF2, 0.49 (43%) in r²SCAN+rVV10, 0.33 (29%) in optB88-vdW and 0.29 (25%) in RPBE. In rev-vdW-DF2, all of them were too strong. RPBE's error is mostly that of NH₃ and two alkanes, which it binds too weakly or not at all. In rev-vdW-DF2, 7 differences between them of over 0.2 eV (0.61 on average) were 25% off, and 100% had the right sign. So rev-vdW-DF2 missed our pass mark (0.2 eV and 25%, with differences under 50% off and 85% right in sign). Trends between faces are barely tested. No measured case had a halogen, a precursor or a large ligand, or was on Mo or a compound.", "In all 26 whole reactions that were checked against tabulated enthalpies (of metal halides, carbonyls and RuO₄), all four methods put the way from the gaseous precursor to the film too far uphill, by a mean 1.6 to 1.9 eV a molecule (47% to 57% of the mean size). Their spread doesn't show this error, and how it's shared among the steps is unknown.", "A random 75 early fragments were searched again, about three times as hard and from another seed. In rev-vdW-DF2 that found a state over 0.1 eV lower (3% of a mean formation energy) in 6 of them, by at most 0.8 eV. The larger ones among them had had about 50 to 65 starts on PET-MAD, where later ones have 112."], "first_starts_that_became_something_else_on_PET-MAD": {"Al* + Cl*": 3}, "adsorption_energy_eV": {"reaction": "AlCl(g) → AlCl*", "rev-vdW-DF2": -3.03, "r²SCAN+rVV10": -3.56, "optB88-vdW": -2.96, "RPBE": -2.67, "range": "0.89 eV, 29% of their mean size (0.60 eV without RPBE)", "signs": "agree"}, "formation_energy_eV": {"reaction": "Al(solid) + HCl(g) → AlCl* + 0.5 H2(g)", "rev-vdW-DF2": -2.65, "r²SCAN+rVV10": -2.79, "optB88-vdW": -2.76, "RPBE": -2.33, "range": "0.46 eV, 17% of their mean size (0.14 eV without RPBE)", "signs": "agree"}, "desorption": {"about": "Whole, by detailed balance with an ideal gas, assuming that every collision sticks with no barrier, on 15 sites a nm². It may react sooner. The adsorbate's atoms vibrate harmonically on a rigid slab, with imaginary modes and those under 50 cm⁻¹ raised to that, which understates the entropy of what is loosely bound.", "°C": [200, 300, 400], "rev-vdW-DF2_zero_point_change_on_adsorbing_eV": 0.05, "free_energy_of_adsorption_at_10_Pa_eV": {"rev-vdW-DF2": [-1.85, -1.61, -1.38], "r²SCAN+rVV10": [-2.38, -2.14, -1.91], "optB88-vdW": [-1.78, -1.54, -1.31], "RPBE": [-1.49, -1.25, -1.02]}, "log10_rate_constant_per_s": {"rev-vdW-DF2": [-15.7, -10.2, -6.4], "r²SCAN+rVV10": [-21.3, -14.8, -10.3], "optB88-vdW": [-14.9, -9.6, -5.9], "RPBE": [-11.8, -7.0, -3.7], "range": [9.5, 7.8, 6.6], "range_without_RPBE": [6.4, 5.2, 4.4]}}, "in_rev-vdW-DF2": {"bonded": "Al to 2 Al and 2 Rh", "bonds_to_the_slab_Å": {"Al1–Rh(s)": [2.43, 2.43], "Al1–Al(s)": [2.89, 2.89]}, "own_bonds_Å": {"Al1–Cl2": 2.1}, "bader_charge_e": 0.92, "bader_charges_e": {"Al1": 1.72, "Cl2": -0.8}, "work_function_eV": {"clean": 5.05, "with_it": 5.36}, "d_band_centre_of_the_bonded_atoms_when_clean_eV": -1.61, "largest_move_of_a_slab_atom_Å": 0.1, "wavenumbers_cm-1": "37 52 165 172 189 562", "structure_Å": "Al1 0.00 0.00 1.83; Cl2 0.00 0.00 3.93; Al(s) -1.78 1.26 -0.06; Al(s) 1.79 -1.26 -0.06; Rh(s) -0.84 -1.20 -0.11; Rh(s) 0.85 1.20 -0.11"}, "run_times": ["a search for a fragment's poses with the learned potential PET-MAD (66 atoms): 91 s on 16 vCPUs (AMD EPYC).", "relaxations with a learned potential, and not DFT (66 atoms): 4 s on one shared H100.", "rev-vdW-DF2 relaxation of a slab, 3 runs (64 to 66 atoms): 21 to 347 s each on 16 vCPUs (AMD EPYC, Intel Xeon).", "rev-vdW-DF2 single point on a slab, with a search for lower electronic states, 3 runs (64 to 66 atoms): 12 to 417 s each on 16 vCPUs (AMD EPYC, Intel Xeon).", "r²SCAN+rVV10 single point on a slab, with a search for lower electronic states, 2 runs (64 to 66 atoms): 72 to 75 s each on 16 vCPUs (AMD EPYC).", "optB88-vdW single point on a slab, with a search for lower electronic states, 2 runs (64 to 66 atoms): 21 to 22 s each on 16 vCPUs (AMD EPYC).", "RPBE single point on a slab, with a search for lower electronic states, 2 runs (64 to 66 atoms): 18 to 73 s each on 16 vCPUs (AMD EPYC, Intel Xeon).", "rev-vdW-DF2 force constants of an adsorbate by finite differences in the DFT code (66 atoms): 92 s on 16 vCPUs (AMD EPYC)."]}